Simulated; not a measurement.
{"formula": "BaRhIr2Ga4", "space_group": "R-3m", "property": "optical response and colour of a metal", "method": {"name": "r²SCAN", "program": "dft", "known_error": "In our tests on 21 metals, its reflectance near 633 nm missed the measured one by 4 percentage points in the median, but by 19 to 28 in copper, TiN and AuAl₂, and in an earlier test by 38 in VN."}, "notes": ["The spectrum is that of independent particles, without local fields or spin–orbit coupling. The free electrons' damping isn't calculated, but taken as 0.1 eV. The transitions between bands are smeared by 0.1 eV, and their lifetimes, which would smooth peaks and dips, are left out.", "A reflectance is a flat surface's at normal incidence, and the colour is that of its mirror reflection in daylight. They and ε are means over polarisations. The film is free-standing and has that mean ε, and the sunlight is AM1.5G. The sphere is far smaller than the wavelength, and a value for a range is a mean over photon energy. The dip is the lowest clear local minimum from 390 to 750 nm, and its place is only rough.", "The lowest plasmon is taken as the first energy at which ε₁ rises through zero with an ε₂ under 2, or under 5 if that zero is sharp. The strongest peak of energy loss can lie far higher. Over 8 eV ε₁ often grazes zero, so the plasmon can be many eV wide, and another zero could have counted. Its energy hasn't been tested against measurement."], "structure": {"cell": {"a": 4.236, "c": 28.881}, "sites": [["Ba", "3a", 0, 0, 0], ["Rh", "3b", 0, 0, 0.5], ["Ir", "6c", 0, 0, 0.2266], ["Ga", "6c", 0, 0, 0.1344], ["Ga", "6c", 0, 0, 0.4121]], "relaxed_in": "r²SCAN", "starting_structure": "a calculated one from the Alexandria database"}, "values": {"unscreened_plasma_energy_of_free_electrons_eV": 3.9, "least_unscreened_plasma_energy_over_polarisations_eV": 2.05, "polarisation_of_plasmon_and_onset": "across c", "lowest_plasmon_eV": 12.9, "interband_onset_eV": null, "reflectance_percent": {"450 nm": 44, "550 nm": 52, "633 nm": 48, "650 nm": 47}, "permittivity_at_633_nm": {"ε1": 2.4, "ε2": 16}, "dip_in_reflectance": {"wavelength_nm": 650, "reflectance_percent": 47}, "interband_ε2": {"0.5 eV": 43, "0.75 eV": 34, "1 eV": 23, "1.25 eV": 23, "1.5 eV": 21, "2 eV": 16, "3 eV": 11, "5 eV": 5.6}, "colour_CIELAB": {"L*": 76, "a*": -4, "b*": 5, "C*": 6}, "sunlight_absorbed_by_an_opaque_piece_percent": 45, "daylight_through_a_10_nm_film_percent": 28, "width_of_hyperbolic_range_eV": 0.0, "absorption_of_a_small_sphere_in_water_um2_per_um3": {"400 to 700 nm": 18, "700 to 1350 nm": 6.0}, "mean_interband_ε2_from_800_to_2500_nm": 28}, "ground_state": {"method": "r²SCAN", "program": "dft", "energy_above_hull_meV_per_atom": 69, "magnetic_order": "none"}, "notes_on_the_results": {"notes": ["The free electrons' plasma energy is 3.90 eV (4.6 across c and 2.0 along c). The plasmon is given for light polarised across c, where the crystal conducts best. That polarisation's ε₁ first rises through zero at 1.91 eV, but with an ε₂ of 16 that is too damped to count as a plasmon. The lowest zero that is sharp, or has little loss, is the plasmon at 12.90 eV.", "Up to 8 eV, the mean ε₂ of the transitions between bands has a local peak of 7.9 at 7.6 eV. For light polarised across c, the ε₂ of the transitions between bands is already over 1 at 0.3 eV, the lowest energy that is looked at, so no onset is given. A clear window, in which it stays under 1 just above the plasmon, is looked for only where the plasmon lies under 5 eV.", "At 633 nm, depending on the polarisation, it reflects 50% across c and 42% along c, a contrast of 8 points.", "Between 0.5 and 5 eV, a small sphere of it in water absorbs with its most prominent peak at 3.65 eV, where its cross-section for each volume is 51 μm² per μm³ and ε is −1.6 + 6.4i for the polarisation that absorbs most. The sphere's plasmon needs ε₁ near −3.5 and a small ε₂.", "From 2.06 eV to 3.83 eV, ε₁ is negative for one polarisation and positive for another, and that is the widest of several such stretches. But to count as hyperbolic it has to be larger in size than ε₂ in both, and no such range is 0.05 eV wide. Within that stretch it comes nearest at 2.61 eV, where ε is −3.2 + 11i across c and 3.0 + 11i along c."]}, "run_times": {"this_property": ["r²SCAN single point with independent-particle optics (8 atoms, 400 k-points, 122 bands, k·p interpolation between the k-points): 46 s on 4 vCPUs (AMD EPYC)."]}}